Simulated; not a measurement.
{"formula": "SrCuZnF6", "space_group": "C2", "property": "magnetic ground state among collinear orders", "method": {"name": "r²SCAN+U (U = 3 eV on Cu)", "program": "dft", "known_error": "It can choose the wrong order, or give one to a crystal that really has none, and on three antiferromagnets of divalent Cu in our tests, r²SCAN with a U made the strongest coupling 1.3 to 1.9 times the measured one. Its competing phases and elements may have used one too. Put on one zero, their energies agreed within 0.13 meV per atom in nine of ten, but about one magnetic run in fifty ended in another state."}, "notes": ["The moments are spins alone, and a site's is that within a sphere whose radius is about 0.4 of its atom's shortest bond.", "A label such as F3 counts that element's sites, in the structure's order.", "In our tests on five chlorides and bromides, the gap in r²SCAN with a U was up to 1.5 eV too narrow. We have tested no fluoride, whose gap may be several eV too narrow.", "With a U, an order of the d orbitals can distort a crystal far more than it really does."], "caution": "Some of these results are doubtful; see the notes after them.", "structure": {"cell": {"a": 5.2, "b": 9.335, "c": 5.226, "beta": 91.45}, "sites": [["Sr", "2a", 0, 0, 0], ["Cu", "2b", 0, 0.3339, 0.5], ["Zn", "2b", 0, 0.6641, 0.5], ["F", "4c", 0.1378, 0.5054, 0.2837], ["F", "4c", 0.1861, 0.1854, 0.2739], ["F", "4c", 0.1916, 0.8229, 0.2988]], "relaxed_in": "r²SCAN+U (U = 3 eV on Cu)", "starting_structure": "a calculated one from the Alexandria database"}, "values": {"magnetic_order": "ferromagnetic", "kind_of_order_is_decided_in_this_method": false, "net_moment_μB_per_formula_unit": 1.0, "magnetisation_T": 0.092, "site_moments_μB": {"Cu": 0.82, "F3": 0.05}}, "ground_state": {"method": "r²SCAN+U", "program": "dft", "energy_above_hull_meV_per_atom": 33}, "notes_on_the_results": {"notes": ["The lowest orders that were compared lie within 1 meV per magnetic atom of each other, so in this method the crystal would order only below about 10 K, if at all, unless other pairs of spins couple more strongly.", "The crystal's relaxation began in space group P312 with 9 atoms in the primitive cell, and didn't keep that symmetry.", "The magnetic order is undecided, since the lowest states are too close to rank with confidence. One of them has opposed spins and no net moment, and the values are for another.", "This is the lowest state found from seven collinear starts. With the full k-points, and relaxed only where that promised a gain, the best other state, in which the share of Cu–Cu pairs that are opposed is none at 5.20 Å, all at 5.23 Å and none at 5.34 Å, lies within 0.1 meV per Cu of it. The gap depends on the order: in r²SCAN+U and on the same k-points, another state, with opposed spins and no net moment, has a gap that is 0.05 eV wider.", "The electrons with a U may settle in several states, and this is the lowest that a search found in this cell. The orbitals with a U have less symmetry than the starting structure, and the atoms were free to follow. A run that starts from free atoms' orbitals, with high parallel spins, ends instead in a metal. That lies 66 meV per atom above the lowest state that a search of the orbitals finds, with both on a starting guess that a learned potential had relaxed and DFT hadn't."]}}